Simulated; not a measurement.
{"formula": "Na2CaPaS4", "space_group": "P2/m", "property": "magnetic ground state among collinear orders", "method": {"name": "r²SCAN", "program": "dft", "known_error": "On compounds of Ce, Yb and the actinides in our tests, it told rightly whether a magnet has a net moment or is an antiferromagnet in 29 of 41, and gave moments to 30 of 43 that have no magnetic order. Its competing phases and elements may have used any of our builds. Put on one zero, their energies agreed within 0.13 meV per atom in nine of ten, but about one magnetic run in fifty ended in another state."}, "notes": ["The moments are spins alone, and a site's is that within a sphere whose radius is about 0.4 of its atom's shortest bond.", "The values with spin–orbit coupling rest on a further run, with no atom moved and the spins started along c. All the others leave it out.", "Few compounds of Pa have been made, so a missing competing phase is likelier than usual.", "A partly filled 5f shell has several states in r²SCAN, and a calculation can end in one that is up to 0.1 eV per atom above the lowest, with another gap and another ranking of the magnetic orders.", "The moments on protactinium are the spins alone, without the orbital moment, which opposes the spin and is usually as large or larger. The real moments on protactinium, and their order, may be quite different, or they may vanish.", "The fillings of the 5f orbitals in these states weren't compared, so some of the difference between them may not be a coupling of the spins.", "r²SCAN puts the filled 5f levels of protactinium too high and the empty ones too low, so the real gap may be much wider than r²SCAN's.", "With spin–orbit coupling a gap in r²SCAN is usually too narrow, so it needn't be nearer the real one than the gap without."], "caution": "Some of these results are doubtful; see the notes after them.", "structure": {"cell": {"a": 6.994, "b": 4.085, "c": 6.992, "beta": 109.18}, "sites": [["Na", "1a", 0, 0, 0], ["Na", "1e", 0.5, 0.5, 0], ["Ca", "1f", 0, 0.5, 0.5], ["Pa", "1g", 0.5, 0, 0.5], ["S", "2m", 0.2546, 0, 0.7292], ["S", "2n", 0.265, 0.5, 0.2684]], "relaxed_in": "r²SCAN", "starting_structure": "a calculated one from the Alexandria database"}, "values": {"magnetic_order": "antiferromagnetic", "kind_of_order_is_decided_in_this_method": true, "net_moment_μB_per_formula_unit": 0.0, "site_moments_μB": {"Pa": [0.92, -0.92]}, "with_spin_orbit": {"sizes_of_spin_moments_μB": {"Pa": 0.84}}, "without_it_on_the_same_k_points": {"sizes_of_spin_moments_μB": {"Pa": 0.92}}, "list_of_orders": [{"order": "the ground state's order (spins opposed in all of the Pa–Pa pairs at 4.01 Å and none at 7.01 Å)", "energy_meV_per_magnetic_atom": -72}, {"order": "spins opposed in none of the Pa–Pa pairs at 4.01 Å and half at 7.01 Å", "energy_meV_per_magnetic_atom": -0.1}, {"order": "parallel spins", "energy_meV_per_magnetic_atom": 0}, {"order": "spins opposed in none of the Pa–Pa pairs at 4.01 Å and all at 7.01 Å", "energy_meV_per_magnetic_atom": 6.2}]}, "ground_state": {"method": "r²SCAN", "program": "dft", "energy_above_hull_meV_per_atom": 13}, "notes_on_the_results": {"notes": ["By their coarse meshes of k-points, the list's energies can be several meV off.", "Spins are opposed in all of the Pa–Pa pairs at 4.09 Å. The spins form alternating (010) layers, 4.1 Å apart.", "This is the lowest state found from nine collinear starts. The list's distances and energies, per Pa, are from rougher runs with fewer k-points, on the structure relaxed from parallel spins. With the two compared states relaxed and with the full k-points, this state lies 93 meV per Pa below parallel spins. The list leaves out further states, from +5.6 up. In the list, the states at −0.1, 0 and +6.2 are metals."]}}